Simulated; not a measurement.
{"formula": "Cu2MgSnTe4", "space_group": "I-42m", "property": "point defect", "of": {"defect": "Te vacancy"}, "method": {"name": "r²SCAN+rVV10 supercell at one k-point, searched from several starting structures in PBEsol, corrected for its size, and set against HSE06's band edges", "program": "VASP 6.6.1, with our DFT code for the band edges and the permittivity, and pydefect 0.10.1 for the correction", "known_error": "Seven anion vacancies' levels were 0.6 eV from measured ones on average; formation energies were 0.5 eV off for Schottky and Frenkel pairs, nearly all in halides, and a like calculation of neutral oxygen vacancies was 0.8 eV off."}, "notes": ["The remaining notes are on the crystal's structure and ground state.", "The ground state's two gaps alone don't show whether spin–orbit coupling has inverted the bands.", "r²SCAN+rVV10 puts Cu's and Ag's filled d levels too high, so such a compound's gap is typically 0.6 to 1.1 eV too narrow, and can close.", "With spin–orbit coupling a gap in r²SCAN+rVV10 is usually too narrow, unless the bands are inverted, so it needn't be nearer the real one than the gap without."], "caution": "Some of these results are doubtful; see the notes after them.", "structure": {"cell": {"a": 6.197, "c": 12.299}, "sites": [["Cu", "4d", 0, 0.5, 0.25], ["Mg", "2a", 0, 0, 0], ["Sn", "2b", 0, 0, 0.5], ["Te", "8i", 0.2497, 0.2497, 0.1405]], "relaxed_in": "r²SCAN+rVV10", "starting_structure": "a calculated one from the Open Quantum Materials Database"}, "values": {"host_band_gap_eV": 0.93, "stable_charges": [0], "further_charges_may_be_stable": true, "transition_levels": [], "formation_energy_with_fermi_level_at_valence_band_top_eV": {"0": 1.65}, "formation_energy_with_fermi_level_in_mid_gap_eV": 1.65, "growth_for_these_energies": {"favours_the_defect": "most", "chemical_potentials_from_elements_at_0_K_eV": {"Te": -0.22}, "in_equilibrium_with": ["the phases into which the crystal would decompose, in its place", "elemental Cu", "solid SnTe from the Materials Project", "solid Cu₅Sn₂Te₇ from the Materials Project"]}, "opposite_growth": {"chemical_potentials_from_elements_at_0_K_eV": {"Te": -0.09}, "in_equilibrium_with": ["the phases into which the crystal would decompose, in its place", "solid MgTe from the Materials Project", "solid MgTe₂ from the Materials Project"], "adds_to_formation_energy_eV": 0.13}}, "ground_state": {"method": "r²SCAN+rVV10", "program": "our DFT code", "energy_above_hull_meV_per_atom": 28, "magnetic_order": "none"}, "notes_on_the_results": {"notes": ["Charges from +2 to 0 were calculated, in a supercell of 48 atoms whose images lie 11.6 Å apart. There, at one mean-value k-point, away from Γ, VASP relaxed six defect structures with PBEsol, and then, with r²SCAN+rVV10, the best at each charge that the defect held. A relaxation stops, often at its first step in the second functional, once it is predicted to gain under 4 meV more in the first or 8 meV in the second, and that gain is counted. One that runs out of steps may have up to 50 meV left. The size correction (after Kumagai and Oba) uses a static permittivity of 11.1 to 12.1 by axis, from our DFT code's perturbation theory with r²SCAN. That functional gives this crystal a direct gap of only 0.41 eV, so the permittivity is a rough one, from a coarse k-mesh that avoids the points of high symmetry.", "Aligned by the mean electrostatic potential, HSE06's valence-band top lies 0.43 eV below r²SCAN+rVV10's, and its conduction-band bottom 0.10 eV above r²SCAN+rVV10's, whose gap is 0.40 eV with the supercell's settings. These values leave out spin–orbit coupling, which narrows the ground state's gap by 0.16 eV. Unless it is said below, a deep level stays put while those edges move, so its depth changes by that edge's shift.", "The defect is neutral at every Fermi level, with no level in the gap.", "At a charge of 0, its 2 nearest Cu (at first 2.57 Å away) move about 0.65 Å outwards, its nearest Mg (at first 2.79 Å away) moves about 0.2 Å inwards, and its nearest Sn (at first 2.79 Å away) moves about 0.6 Å inwards.", "These energies put the crystal 28 meV per atom above its competing phases of other formulas, which is within the functional's error, so it is taken as level with them, which narrows the chemical potentials' range or fixes them.", "No run was made at a negative charge, since the search stops where PBEsol shows no level of the defect's own for more electrons, so such a state isn't ruled out."]}, "run_times": {"this_property": ["Our DFT code, r²SCAN single point, 2 runs (8 atoms): 11 s (144 k-points) and 16 s (36 k-points) on 4 vCPUs (AMD EPYC).", "Our DFT code, r²SCAN single point with band energies, 3 runs (8 atoms): from 10 s (75 k-points, bands at 4 k-points) to 23 s (5×5×5 k-mesh, bands at 61 k-points) on 4 vCPUs (AMD EPYC), summing to 47 s.", "Our DFT code, HSE06 single point with band energies (8 atoms, 75 k-points, bands at 2 k-points): 76 s on 16 vCPUs (AMD EPYC).", "Our DFT code, HSE06 single point (8 atoms, 75 k-points): 31 s on 16 vCPUs (AMD EPYC).", "Our DFT code, r²SCAN DFPT permittivity and Born charges with their ground state (8 atoms, 32 k-points): 6.8 min on 4 vCPUs (AMD EPYC).", "Our DFT code, r²SCAN DFPT Γ-point phonons with their ground state (8 atoms, 32 k-points): 30 min on 4 vCPUs (AMD EPYC).", "pydefect, finite-size charge corrections, 3 runs: 2 to 3 s each on 4 vCPUs (Intel Xeon), summing to 7 s.", "Its runs, timed or not, include those on the perfect crystal, and any on an element, but not those behind its hull of competing phases."]}}